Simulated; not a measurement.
{"formula": "Ba2Co(AsO4)2", "space_group": "P-1", "property": "electronic permittivity and Born charges", "method": {"name": "HSE06 perturbation theory, with the ions held, on the structure from r²SCAN+U (U = 2.3 eV on Co), in its magnetic order", "program": "dft", "known_error": "In our tests of HSE06 on 15 magnetic insulators, beside four in which it gave no value or didn't finish, the electronic permittivity was typically 6% from the measured one, and no crystal's mean error was much over 10%, except in two compounds of Eu, whose values were 20 and 51% too high."}, "notes": ["The indices and the reflectance, at normal incidence, hold well below the gap and above the vibrations, and the polarisability is by Clausius and Mossotti's relation. A single permittivity is a mean over directions, and the single index and the reflectance follow from the mean electronic permittivity. The principal indices are listed lowest first, and the birefringence is their spread.", "Tensors have x along a and y in the plane of a and b, and a Born tensor is that of the atom at its site's listed position, with a row for each direction of the field. An element's sites are numbered in the structure's order.", "The structure's stability wasn't tested in HSE06.", "The remaining notes are on the crystal's structure and ground state.", "In our tests on oxides, the gap in r²SCAN with a U missed measured ones by 0.5 eV on average, and was about as often too wide as too narrow.", "r²SCAN+U can choose the wrong magnetic order, or give one to a crystal that really has none."], "caution": "The crystal's structure or ground state is in some doubt; see the notes after the results.", "structure": {"cell": {"a": 4.861, "b": 5.601, "c": 7.959, "alpha": 92.07, "beta": 85.92, "gamma": 82.98}, "sites": [["Ba", "2i", 0.2026, 0.3933, 0.7264], ["Co", "1a", 0, 0, 0], ["As", "2i", 0.3593, 0.1503, 0.2229], ["O", "2i", 0.2038, 0.2891, 0.0597], ["O", "2i", 0.2548, 0.8726, 0.2163], ["O", "2i", 0.2625, 0.3307, 0.3955], ["O", "2i", 0.2888, 0.8769, 0.8018]], "relaxed_in": "r²SCAN+U (U = 2.3 eV on Co)", "starting_structure": "a calculated one from the Open Quantum Materials Database"}, "values": {"electronic_permittivity": 2.9, "refractive_index": 1.7, "principal_refractive_indices": [1.656, 1.719, 1.731], "birefringence": 0.076, "reflectance_below_the_gap": 0.068, "electronic_polarisability_Å3_per_formula_unit": 19.8, "electronic_permittivity_tensor": [[2.99, -0.02, 0.03], [-0.02, 2.85, 0.11], [0.03, 0.11, 2.86]], "born_charges_e": [{"site": "Ba", "mean": 2.75, "tensor": [[2.52, -0.07, 0.01], [-0.1, 2.87, -0.12], [-0.01, -0.1, 2.85]]}, {"site": "Co", "mean": 2.0, "tensor": [[2.54, -0.03, -0.23], [0.11, 1.46, 0.5], [0.13, 0.47, 1.99]]}, {"site": "As", "mean": 3.24, "tensor": [[3.65, -0.05, 0.27], [-0.07, 3.02, 0.48], [0.02, 0.44, 3.05]]}, {"site": "O1", "mean": -1.75, "tensor": [[-1.65, 0.08, -0.37], [0.08, -1.63, 0.05], [-0.34, 0.1, -1.95]]}, {"site": "O2", "mean": -1.68, "tensor": [[-1.91, -0.24, -0.28], [-0.29, -1.91, 0.09], [-0.19, 0.11, -1.23]]}, {"site": "O3", "mean": -1.81, "tensor": [[-1.45, 0.19, 0.04], [0.22, -1.53, -0.5], [0.1, -0.53, -2.47]]}, {"site": "O4", "mean": -1.74, "tensor": [[-2.43, 0.1, 0.45], [0.1, -1.56, -0.25], [0.36, -0.26, -1.24]]}]}, "ground_state": {"method": "r²SCAN+U", "program": "dft", "energy_above_hull_meV_per_atom": 37, "magnetic_order": "antiferromagnetic"}, "notes_on_the_results": {"notes": ["The remaining notes are on the crystal's structure and ground state.", "The crystal's relaxation moved far from the starting structure."]}, "run_times": {"this_property": ["HSE06 single point (26 atoms, 8 k-points, spin-polarised): 4.9 min on 16 vCPUs (Intel Xeon).", "HSE06 DFPT permittivity and Born charges with their ground state (26 atoms, 8 k-points, further k-points of its own for the field's response, spin-polarised): 8.0 min on 32 vCPUs (Intel Xeon).", "Together these used 5.6 vCPU-hours."]}}